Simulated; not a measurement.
{"formula": "BaMoO4", "space_group": "I4_1/a", "property": "a calculation that gave no result", "of": {"calculation": "a search for hops in a learned potential", "settings": {"ion": "O", "by": "interstitial"}}, "method": {"name": "a search for hops in a learned potential, for the crystal as relaxed in r²SCAN", "program": "UPET 0.3.1, and the DFT code"}, "notes": ["The remaining notes are on the crystal's structure and ground state.", "In a wide-gap oxide of Ti, V, Nb, Ta, Mo or W, the gap in r²SCAN is typically 0 to 15% below the measured edge of absorption, by our tests."], "caution": "Some of these results are doubtful; see the notes after them.", "structure": {"origin_choice": 2, "cell": {"a": 5.616, "c": 12.758}, "sites": [["Ba", "4a", 0, 0.25, 0.125], ["Mo", "4b", 0, 0.25, 0.625], ["O", "16f", 0.1208, 0.0177, 0.7025]], "relaxed_in": "r²SCAN", "starting_structure": "a measured one from the Crystallography Open Database"}, "ground_state": {"method": "r²SCAN", "program": "dft", "energy_above_hull_meV_per_atom": 0, "magnetic_order": "none"}, "notes_on_the_results": {"notes": ["No barrier is given for interstitial O, since the search in the learned potential failed to reach the saddle of a hop that may decide the barrier, and a second search, in PET-OMat, gave no sound path either. So DFT had no sound path to calculate. The search ran in the learned potential PET-MAD, in a supercell of 96 atoms that repeats every 11.2 Å, with the crystal's lattice held. The interstitial and its saddles were then relaxed again in a cell of 192 atoms (15.0 Å), whose energies are given. The potential has no notion of charge. The interstitial is at (0.34, 0.29, 0.58), with 1 Mo at 2.01 Å and 1 O at 1.50 Å. Energies are counted from the interstitial's lowest form. The lowest hops are one in which 2 atoms move together, by 2.49 and 0.86 Å, with its saddle at 0.96 eV (1.37 in the smaller cell); one in which 2 atoms move together, by 2.93 and 0.86 Å, at 1.33 eV in the smaller cell; one in which 2 atoms move together, by 3.52 and 0.86 Å, at 1.57 eV in the smaller cell; one in which 2 atoms move together, by 2.97 and 2.49 Å, at 2.71 eV in the smaller cell. A saddle that is given only for the smaller cell couldn't be followed into the larger. Of 23 candidate hops, 5 were followed to a saddle, and 1 of those proved to be several hops in a row. As the potential relaxes them, without DFT, the hops that it followed to a saddle cross the crystal in all three directions at 1.33 eV, which is at best an upper limit. That figure doesn't count as a value. Halfway along, and roughly relaxed by the potential in the smaller cell, one hop whose saddle wasn't reached lies at 0.02 eV. The search broke down there, so that is no result. Its band had its highest image at 1.65 eV when given up, which is no result either. The search was then repeated with PET-OMat as the potential. As the potential relaxes them, without DFT, the hops that it followed to a saddle cross the crystal in all three directions at 0.56 eV, which is at best an upper limit. That figure doesn't count as a value. Halfway along, and roughly relaxed by the potential in the smaller cell, one hop whose saddle wasn't reached lies at 0.30 eV. The search broke down there, so that is no result. Its band had its highest image at 7.82 eV when given up, which is no result either. Every barrier, place, length and energy here, but the perfect crystal's, comes from structures that the learned potential relaxed and DFT didn't. Fixed settings of the search for hops, unless a run says otherwise: BFGS relaxes the defect's forms to 0.015 eV/Å or for 150 steps, whichever comes first. A band starts with 5 to 9 images between its ends, and has springs of 1 eV/Å² and the improved tangent. FIRE moves it to 0.3 eV/Å or for 25 steps, and then, with its top image climbing and looser limits for the others, to 0.04 eV/Å or for 80 steps. A band that passes a resting place is split there. A top image that hasn't settled is then moved on its own, by BFGS. A hop is given up if its ends relax to other places, if over 0.12 eV/Å is left on its top image, or if an atom jumps over 2.2 Å between images. In a larger cell BFGS relaxes each form and saddle to 0.01 eV/Å or for 110 steps, with a saddle kept from moving along its band. Any band still running 120 minutes into the search is stopped, and so is any relaxation at 180 minutes. Within one search, any second potential only recalculates the energies, with no atom moved, and its figures aren't given here.", "In hindsight, the atoms don't move in step in the hop whose moves are 2.97 and 2.49 Å, though they're said to move together. At the top of its path, at least one of them has under a third of the fastest one's pace, for the length of its move.", "The remaining notes are on the crystal's structure and ground state.", "Learned potentials relaxed some other structures of this formula and put them higher, and DFT didn't calculate them, so one may still be lower."]}, "run_times": {"this_calculation": ["The learned potential PET-MAD, relaxations and nudged elastic bands for an interstitial's hops (97 atoms, at least 5 paths, minima and saddles relaxed again with 193 atoms): 2.1 h on 16 vCPUs (AMD EPYC).", "The learned potential PET-OMat, relaxations and nudged elastic bands for an interstitial's hops (97 atoms, at least 22 paths, minima and saddles relaxed again with 193 atoms): 69 min on 16 vCPUs (Intel Xeon).", "Together these used 52 vCPU-hours."]}}